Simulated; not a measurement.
{"formula": "La5Bi2Sb2", "space_group": "Cmce", "property": "plasma frequency and Fermi velocity", "method": {"name": "r²SCAN+rVV10", "program": "The DFT code and BoltzTraP2 26.3.1", "known_error": "In our tests on 28 metals, its plasma frequencies missed the measured ones by 13% in the median and were mostly too high, most of all in the magnets Fe and FeSn, at 1.7 and 2.6 times the measured."}, "notes": ["BoltzTraP2 interpolated the bands from 3084 irreducible k-points. The sums over the Fermi surface are at 300 K, without spin–orbit coupling. The plasma frequency is Drude's, unscreened. All electrons are taken to have one mean free path λ, which isn't calculated. Correlations that make electrons heavier are left out.", "These are the figures of the magnetic order that is given, and can change much with that order."], "caution": "The crystal's structure or ground state is in some doubt; see the notes after the results.", "structure": {"cell": {"a": 16.38, "b": 8.602, "c": 8.637}, "sites": [["La", "4a", 0, 0, 0], ["La", "16g", 0.1337, 0.1615, 0.34], ["Bi", "8d", 0.2019, 0, 0], ["Sb", "8f", 0, 0.1421, 0.6421]], "relaxed_in": "r²SCAN+rVV10", "starting_structure": "a calculated one from the Alexandria database"}, "values": {"plasma_frequency_eV": 1.69, "rms_fermi_velocity_1e5_m_per_s": 2.04, "resistivity_times_mean_free_path_1e-16_ohm_m2": 37.7, "lowest_plasma_frequency_eV": 1.51, "highest_plasma_frequency_eV": 1.81, "resistivity_times_mean_free_path_along_best_axis_1e-16_ohm_m2": 33.5, "resistivity_times_mean_free_path_along_worst_axis_1e-16_ohm_m2": 46.3, "spin_polarisation_of_current_percent": 12}, "ground_state": {"method": "r²SCAN+rVV10", "program": "dft", "energy_above_hull_meV_per_atom": 41, "magnetic_order": "ferromagnetic", "kind_of_order_is_decided_in_this_method": false}, "notes_on_the_results": {"notes": ["The plasma frequency is 1.81 eV along b, 1.74 along c and 1.51 along a, with a root mean square of 1.69.", "The resistivity times λ is 33.5 × 10⁻¹⁶ Ω m² along b, 35.6 along c and 46.3 along a, with a harmonic mean of 37.7.", "The mean plasma frequency is 1.27 eV for the majority spin and 1.12 eV for the minority spin, which add in squares. In these sums the two spins have 0.45 and 0.44 states per eV and atom, with root-mean-square velocities of 2.14 and 1.93 × 10⁵ m/s. With one relaxation time, the current's spin polarisation is 12%, in favour of the majority spin.", "The remaining notes are on the crystal's structure and ground state.", "The magnetic order is undecided, since the lowest states are too close to rank with confidence. DFT often gives a metal weak moments that the real one lacks, so this one's may not be real."]}, "run_times": {"this_property": ["r²SCAN+rVV10 single point with band energies, 18 runs (18 atoms, 144 k-points, spin-polarised): from 2.7 min (bands at 36 k-points) to 8.4 min (bands at 385 k-points) on 16 vCPUs (Intel Xeon), summing to 1.7 h.", "BoltzTraP2, band interpolation and Boltzmann transport, 6 runs (18 atoms): from 3 s (17 bands, 36 irreducible k-points) to 67 s (18 bands, 3,084 irreducible k-points) on 4 vCPUs (AMD EPYC), summing to 93 s.", "Together these used 27 vCPU-hours."]}}